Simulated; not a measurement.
{"formula": "SrY4Se6", "space_group": "Cmcm", "property": "relaxed structure and formation energy", "method": {"name": "r²SCAN+rVV10", "program": "dft"}, "notes": ["A learned potential took the relaxation's first steps, and DFT finished it. No distortion of lower symmetry was looked for, except any that an order of spins or orbitals brings, so the crystal may be unstable against one.", "The hull is built from a list of measured and predicted phases of these elements, in the same method. Most of those were relaxed by a learned potential and then loosely by DFT, which in a few left the potential's cell as it was.", "In our tests the cohesive energies of 22 transition metals missed by 0.4 eV per atom on average, and a compound carries its elements' errors in proportion.", "The states at the Fermi level are averaged over about 0.1 eV.", "A label such as Y1 counts that element's sites, in the structure's order.", "The formation energy is relative to fcc Sr (ferromagnetic in r²SCAN+rVV10, unlike the real metal; the moments lower that metal by about 8 meV per Sr atom), hcp Y (ferromagnetic in r²SCAN+rVV10, unlike the real metal; the moments lower that metal by about 40 meV per Y atom) and trigonal Se.", "Our list of phases has no other structure of this formula, so none was compared."], "values": {"formation_energy_eV_per_atom": -2.19, "energy_above_hull_meV_per_atom": 25, "cohesive_energy_eV_per_atom": 5.42, "band_gap_eV": 0.0, "states_at_fermi_level_per_eV_per_atom": 0.3, "unenhanced_sommerfeld_coefficient_mJ_per_K2_per_mol_of_atoms": 0.7, "density_g_per_cm3": 5.32, "volume_Å3_per_atom": 26.03, "magnetic_order": "none", "dimensions_of_bonding": 3, "is_polar": false, "nearest_neighbours_Å": {"Y–Se": 2.77, "Sr–Se": 3.03}, "neighbours": {"Sr": "8 Se (2 at 3.03, 4 at 3.16 and 2 at 3.71 Å)", "Y1 and Y2": "6 Se at 2.77 to 2.95 Å [YSe₆ octahedron, angles 87 to 93°]", "Se1": "6 Y (4 at 2.88 and 2 at 2.95 Å)", "Se2": "2 Y at 2.77 Å and 2 Sr at 3.03 Å", "Se3": "5 Y (2 at 2.87, 2 at 2.88 and 1 at 2.92 Å) and 1 Sr at 3.71 Å", "Se4": "3 Y (1 at 2.83 and 2 at 2.84 Å) and 2 Sr at 3.16 Å"}, "shortest_distances_of_other_pairs_Å": {"Y–Y": 3.98}, "lowest_mixture_of_other_formulas": [{"formula": "Y5Se6", "space_group": "C2/m", "share_of_atoms": 0.667, "formation_energy_eV_per_atom": -2.163, "structure_is_from": "Alexandria"}, {"formula": "SrY2Se4", "space_group": "Pnma", "share_of_atoms": 0.212, "formation_energy_eV_per_atom": -2.282, "structure_is_from": "the Materials Project"}, {"formula": "SrSe", "space_group": "Fm-3m", "share_of_atoms": 0.121, "formation_energy_eV_per_atom": -2.388, "structure_is_from": "the Materials Project"}], "energy_above_that_mixture_meV_per_atom": 25}, "structure": {"cell": {"a": 4.084, "b": 13.414, "c": 20.907}, "sites": [["Sr", "4c", 0, 0.1595, 0.25], ["Y", "8f", 0, 0.0926, 0.6281], ["Y", "8f", 0, 0.3614, 0.5394], ["Se", "4a", 0, 0, 0], ["Se", "4c", 0, 0.8263, 0.25], ["Se", "8f", 0, 0.2696, 0.0873], ["Se", "8f", 0, 0.4549, 0.661]], "relaxed_in": "r²SCAN+rVV10", "before_relaxation": {"source": "a calculated one from the Alexandria database", "space_group": "Cmcm", "cell": {"a": 4.115, "b": 13.504, "c": 21.126}, "sites": [["Sr", "4c", 0, 0.1589, 0.25], ["Y", "8f", 0, 0.0928, 0.6279], ["Y", "8f", 0, 0.3614, 0.5394], ["Se", "4a", 0, 0, 0], ["Se", "4c", 0, 0.8259, 0.25], ["Se", "8f", 0, 0.2694, 0.0869], ["Se", "8f", 0, 0.4552, 0.6608]]}}, "notes_on_the_results": {"notes": ["Through its 8 Se, Sr shares faces with 2 Sr, edges with 10 Y, and corners with 6 Y. Through its 6 Se, Y1 shares edges with 3 Sr and 7 Y, and corners with 2 Sr and 4 Y (Y–Se–Y 134 to 180°). Through its 6 Se, Y2 shares edges with 2 Sr and 10 Y, and corners with 1 Sr and 4 Y (Y–Se–Y 177 to 180°).", "No lower state came from starting with parallel or opposed spins."], "on_the_method": {"known_error": "On compounds with a large volume per atom in our tests, it missed measured formation enthalpies by 0.06 eV per atom and volumes by 1.7% on average. Its competing phases and elements may have used any of our builds. Put on one zero, their energies agreed within 0.13 meV per atom in nine of ten, but about one magnetic run in fifty ended in another state."}}, "run_times": {"relaxation_and_ground_state": ["The learned potential PET-MAD, first guess at the structure, which DFT may not use (22 atoms): 12 s on 4 vCPUs (AMD EPYC).", "r²SCAN+rVV10 single point, 14 runs: from 17 s (22 atoms, 96 k-points, light settings) to 2.4 min (44 atoms, 48 k-points, spin-polarised, light settings) on 16 vCPUs (Intel Xeon), summing to 10 min.", "r²SCAN+rVV10 relaxation (22 atoms, 96 k-points, 5 steps): 40 s on 16 vCPUs (Intel Xeon).", "r²SCAN+rVV10 single point with band energies (22 atoms, 80 k-points, bands at 90 k-points): 48 s on 16 vCPUs (Intel Xeon).", "Together these used 3.2 vCPU-hours."]}}